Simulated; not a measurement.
{"formula": "Cu2Au6Zn", "space_group": "C2/m", "property": "electric field gradients and quadrupole couplings", "method": {"name": "r²SCAN", "program": "dft", "known_error": "These runs use's own PAW data, which differ from the ground state's."}, "notes": ["The gradients are for atoms at rest. Vzz is the tensor's principal value of largest size. A coupling is the size of eQVzz/h, for the isotope's tabulated quadrupole moment Q (Stone, IAEA, INDC(NDS)-0833, 2021). A site's number counts its element's sites in the structure's order.", "Spin–orbit coupling is left out, which can move the gradients at and beside Au. In our tests it moved some heavy elements' by next to nothing, and Bi's in Bi₂Se₃ by over half."], "caution": "Some of these results are doubtful; see the notes after them.", "values": {"sites": {"Cu": {"Vzz_1e21_V_per_m2": -0.63, "asymmetry": 0.14, "isotope": "63Cu", "quadrupole_coupling_size_MHz": 3.34, "highest_NQR_line_MHz": 1.68}, "Au1": {"Vzz_1e21_V_per_m2": 8.27, "asymmetry": 0.09, "Vzz_axis": "at 16° to its shortest bond (to Zn)", "isotope": "197Au", "quadrupole_coupling_size_MHz": 109, "highest_NQR_line_MHz": 54.8}, "Au2": {"Vzz_1e21_V_per_m2": -3.42, "asymmetry": 0.19, "Vzz_axis": "along a", "isotope": "197Au", "quadrupole_coupling_size_MHz": 45.2, "highest_NQR_line_MHz": 22.7}, "Au3": {"Vzz_1e21_V_per_m2": 11.4, "asymmetry": 0.34, "Vzz_axis": "at 49° to its shortest bond (to Zn)", "isotope": "197Au", "quadrupole_coupling_size_MHz": 150, "highest_NQR_line_MHz": 76.6}, "Zn": {"Vzz_1e21_V_per_m2": -2.64, "asymmetry": 0.88, "isotope": "67Zn", "quadrupole_coupling_size_MHz": 7.78, "highest_NQR_line_MHz": 2.1}}}, "structure": {"cell": {"a": 8.674, "b": 4.048, "c": 8.387, "beta": 104.08}, "sites": [["Cu", "4i", 0.3231, 0, 0.7709], ["Au", "4i", 0.0032, 0, 0.314], ["Au", "4i", 0.3346, 0, 0.4428], ["Au", "4i", 0.3397, 0, 0.0976], ["Zn", "2a", 0, 0, 0]], "relaxed_in": "r²SCAN", "starting_structure": "a calculated one from the Alexandria database"}, "ground_state": {"method": "r²SCAN", "program": "dft", "energy_above_hull_meV_per_atom": 13, "magnetic_order": "none"}, "notes_on_the_results": {"notes": ["At Au2, a coarser mesh of k-points changes the gradient by 5%.", "By Löwdin's projections in the DFT code, Au1's d orbitals hold 9.77 electrons, and dxy + dx²−y² − (dxz + dyz)/2 − dz² is 0.00, with z along the axis of Vzz; Au2's d orbitals hold 9.77 electrons, and dxy + dx²−y² − (dxz + dyz)/2 − dz² is +0.01, with z along the axis of Vzz; Au3's d orbitals hold 9.77 electrons, and dxy + dx²−y² − (dxz + dyz)/2 − dz² is −0.02, with z along the axis of Vzz. These counts move charge from anions to cations, so they compare only between sites with like neighbours, and to about 0.03 electron. A positive imbalance makes Vzz more positive, but uneven p orbitals, which aren't counted, often outweigh it.", "The gradient at Au1, Au2 and Au3 is less sure than the known error says. Those of linear gold(I) were 11 to 38% too small, and those of square-planar gold(III) up to 1.9 mm/s off, most of all where the measured one is near zero.", "At Cu and Zn, a coarser mesh of k-points may change the gradient by up to a quarter, or by 0.04 × 10²¹ V/m² where it is small.", "Where the asymmetry is near 1, Vzz's sign and axis say little.", "The remaining notes are on the crystal's structure and ground state.", "The crystal lies 13 meV per atom above another structure of this formula, one built by analogy with a form of Pd₆Cu₂Zn, in space group Fmmm."]}, "run_times": {"this_property": ["r²SCAN single point with electric field gradients (9 atoms, 2,800 k-points): 75 s on 16 vCPUs (Intel Xeon).", "r²SCAN single point with electric field gradients on a coarser k-mesh as a check (9 atoms, 1,296 k-points): 52 s on 4 vCPUs (Intel Xeon).", "r²SCAN single point (9 atoms, 576 k-points): 32 s on 16 vCPUs (Intel Xeon).", "Together these used 32 vCPU-minutes."]}}